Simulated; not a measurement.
{"formula": "C8H7BaNO5", "space_group": "P-1", "property": "Bader charges", "method": {"name": "r²SCAN+rVV10, with Bader's analysis of the density", "program": "our DFT code", "known_error": "In our tests on over 100 crystals, our DFT code's and VASP's mean charges of an element differed by 0.01 e in the median, and by about 0.3 e at most, in perchlorates, where our DFT code's match a calculation with all the electrons."}, "notes": ["Sites are numbered by element in the order of the structure's list, and are given only where an element's atoms differ by 0.05 e or more.", "A Bader charge is not an oxidation state: in a salt it's usually smaller, and in an alloy it also counts how the atoms share the space.", "Our own script averages the atoms' charges, and gives any maximum of the density on a bond between two like atoms of a non-metal or metalloid to those atoms.", "The remaining notes are on the crystal's structure and ground state.", "The gap in r²SCAN+rVV10 is typically 20 to 30% too narrow, by our tests."], "values": {"mean_charges_e": {"Ba": 1.68, "C": 0.46, "O": -1.3, "N": -1.24, "H": 0.34}, "charges_of_unlike_sites_e": {"C1": 1.71, "C2": -0.01, "C3": 1.71, "C4": -0.01, "C5": -0.02, "C6": -0.04, "C7": -0.05, "C8": 0.41, "H1": 0.64, "H2": 0.08, "H3": 0.63, "H4": 0.07, "H5": 0.05, "H6": 0.45, "H7": 0.44}, "mean_basin_volumes_Å3": {"Ba": 24.6, "C": 9.0, "O": 16.6, "N": 14.5, "H": 3.8}}, "structure": {"cell": {"a": 7.531, "b": 7.895, "c": 8.303, "alpha": 79.67, "beta": 65.43, "gamma": 84.99}, "sites": [["Ba", "2i", 0.0456, 0.1001, 0.2136], ["C", "2i", 0.2032, 0.7262, 0.3374], ["C", "2i", 0.2418, 0.4801, 0.5582], ["C", "2i", 0.2542, 0.2337, 0.792], ["C", "2i", 0.2578, 0.5427, 0.3851], ["C", "2i", 0.2818, 0.3071, 0.6038], ["C", "2i", 0.3246, 0.435, 0.2552], ["C", "2i", 0.344, 0.1989, 0.4748], ["C", "2i", 0.3744, 0.2631, 0.2971], ["O", "2i", 0.1449, 0.8236, 0.4555], ["O", "2i", 0.1743, 0.6667, 0.9074], ["O", "2i", 0.2151, 0.0737, 0.8433], ["O", "2i", 0.2164, 0.778, 0.1795], ["O", "2i", 0.2681, 0.3279, 0.8927], ["N", "2i", 0.4387, 0.154, 0.1686], ["H", "2i", 0.21, 0.545, 0.9001], ["H", "2i", 0.1965, 0.5653, 0.6567], ["H", "2i", 0.1906, 0.6926, 1.0113], ["H", "2i", 0.3425, 0.4855, 0.1192], ["H", "2i", 0.3731, 0.0637, 0.5108], ["H", "2i", 0.4674, 0.94, 0.8125], ["H", "2i", 0.4987, 0.7835, 0.9594]], "relaxed_in": "r²SCAN+rVV10", "starting_structure": "a measured one from the Crystallography Open Database"}, "ground_state": {"method": "r²SCAN+rVV10", "program": "our DFT code", "energy_above_hull_meV_per_atom": 126, "magnetic_order": "none"}, "run_times": {"this_property": ["Our DFT code, r²SCAN+rVV10 single point with Bader charges (44 atoms, 96 k-points): 36 s on 16 vCPUs (AMD EPYC)."]}}